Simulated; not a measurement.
{"formula": "CuNiF4", "space_group": "Pc", "property": "relaxed structure and formation energy", "method": {"name": "r²SCAN+U (U = 2.4 eV on Ni)", "program": "dft", "known_error": "On oxides and halides with a U in our tests, it missed measured formation enthalpies by 0.03 eV per atom and volumes by 1% on average. Its competing phases and elements may have used any of our builds. Put on one zero, their energies agreed within 0.13 meV per atom in nine of ten, but about one magnetic run in fifty ended in another state."}, "notes": ["A learned potential took the relaxation's first steps, and DFT finished it. No distortion of lower symmetry was looked for, except any that an order of spins or orbitals brings, so the crystal may be unstable against one.", "The hull is built from a list of measured and predicted phases of these elements, in the same method. Most of those were relaxed by a learned potential and then loosely by DFT, which in a few left the potential's cell as it was.", "The energies of the metals with a U, and of O₂, F₂ and Cl₂, each have a shift that is fitted to measured formation enthalpies.", "In our tests on fluorides of Cr and Co, the method favoured the metal's higher valence by about 0.2 eV per metal atom, which bears on the energy above the hull.", "A label such as F1 counts that element's sites, in the structure's order.", "The formation energy is relative to fcc Cu, Ni's fitted energy and F₂'s fitted energy.", "r²SCAN+U can choose the wrong magnetic order, or give one to a crystal that really has none."], "caution": "Some of these results are doubtful; see the notes after them.", "structure": {"cell": {"a": 5.135, "b": 4.56, "c": 5.708, "beta": 93.51}, "sites": [["Cu", "2a", 0, 0.2501, 0], ["Ni", "2a", 0.4962, 0.2475, 0.7074], ["F", "2a", 0.1741, 0.0066, 0.7103], ["F", "2a", 0.3293, 0.4801, 0.9635], ["F", "2a", 0.6678, 0.0113, 0.9765], ["F", "2a", 0.825, 0.478, 0.7628]], "relaxed_in": "r²SCAN+U (U = 2.4 eV on Ni)", "before_relaxation": {"source": "a calculated one from the Alexandria database", "space_group": "Pnc2", "cell": {"a": 5.157, "b": 4.626, "c": 5.734}, "sites": [["Cu", "2a", 0, 0, 0], ["Ni", "2b", 0.5, 0, 0.2992], ["F", "4c", 0.1664, 0.2329, 0.2658], ["F", "4c", 0.3343, 0.7365, 0.5379]]}}, "values": {"formation_energy_eV_per_atom": -2.054, "energy_above_hull_meV_per_atom": 24, "band_gap_eV": 1.29, "gap_is_direct": false, "least_direct_gap_eV": 1.37, "density_g_per_cm3": 4.93, "volume_Å3_per_atom": 11.12, "magnetic_order": "antiferromagnetic", "kind_of_order_is_decided_in_this_method": true, "net_moment_μB_per_formula_unit": 0.0, "dimensions_of_bonding": 3, "is_polar": true, "nearest_neighbours_Å": {"Cu–F": 1.87, "Ni–F": 1.99}, "neighbours": {"Cu": "6 F at 1.87 to 2.22 Å [CuF₆ octahedron, uneven bonds, angles 79 to 99°]", "Ni": "6 F at 1.99 to 2.04 Å [NiF₆ octahedron, angles 81 to 96°]", "F1": "2 Cu at 1.87 and 2.22 Å and 1 Ni at 1.99 Å", "F2": "1 Cu at 2.01 Å and 2 Ni at 2.02 and 2.04 Å", "F3": "2 Ni at 2.01 and 2.03 Å and 1 Cu at 2.02 Å", "F4": "2 Cu at 1.89 and 2.18 Å and 1 Ni at 2.00 Å"}, "shortest_distances_of_other_pairs_Å": {"Cu–Ni": 2.99, "Ni–Ni": 3.64, "Cu–Cu": 3.65}, "lowest_mixture_of_other_formulas": [{"formula": "CuF2", "space_group": "P2_1/c", "share_of_atoms": 0.5, "formation_energy_eV_per_atom": -1.847, "structure_is_from": "the Materials Project"}, {"formula": "NiF2", "space_group": "P4_2/mnm", "share_of_atoms": 0.5, "formation_energy_eV_per_atom": -2.309, "structure_is_from": "the Materials Project"}], "energy_above_that_mixture_meV_per_atom": 24}, "notes_on_the_results": {"notes": ["The crystal's relaxation began in space group Pnc2 with 12 atoms in the primitive cell, and didn't keep that symmetry.", "Through its 6 F, Cu shares edges with 2 Ni, and corners with 4 Cu (Cu–F–Cu 126 to 127°) and 4 Ni. Through its 6 F, Ni shares edges with 2 Cu, and corners with 4 Cu and 4 Ni (Ni–F–Ni 128 to 130°).", "Another structure of this formula, one built by analogy with a form of LiCoF₄, in space group P2_1/c, lies 17 meV per atom below the crystal. That structure has a formation energy of −2.071 eV per atom and 11.2 Å³ per atom, and is listed with 12 atoms in its primitive cell. On its own mesh of k-points, that structure's gap is 1.3 eV in r²SCAN+U (a full calculation may find another magnetic order, and a gap that differs by about 1 eV).", "Occupations of the d shells' natural orbitals, out of 1 for each spin, with U = 2.4 eV on Ni: Ni, majority 1.00 × 4, 0.99 and minority 1.00 × 3, 0.10 × 2.", "The band gap is indirect, from the zone-boundary point k = (0.5, 0, 0) to a point near k = (0.35, 0.32, 0.34). The least direct gap lies at a point near k = (0.34, 0.27, 0.27). Here k is in the reciprocal axes of the conventional cell.", "The crystal has moments on Cu, which has no U, and in our tests on such compounds the gap in r²SCAN+U was typically a third of HSE06's."]}, "run_times": {"relaxation_and_ground_state": ["The learned potential PET-OMat, first guess at the structure, which DFT may not use (12 atoms): 10 s on 4 vCPUs (AMD EPYC).", "r²SCAN+U single point, 14 runs (12 atoms): from 13 s (150 k-points, light settings) to 94 s (288 k-points, spin-polarised) on 4 vCPUs (AMD EPYC), summing to 8.0 min.", "r²SCAN+U single point, 21 runs (spin-polarised): from 14 s (24 atoms, 75 k-points, light settings) to 75 s (24 atoms, 144 k-points) on 16 vCPUs (AMD EPYC), summing to 8.7 min.", "r²SCAN+U search for the lowest filling of the orbitals (12 atoms, 24 k-points, spin-polarised, light settings): 47 s on 4 vCPUs (AMD EPYC).", "r²SCAN+U relaxation, 5 runs (spin-polarised): from 19 s (12 atoms, 150 k-points, 4 steps) to 2.1 min (24 atoms, 144 k-points, 5 steps) on 16 vCPUs (AMD EPYC), summing to 5.8 min.", "r²SCAN+U single point with band energies, 2 runs (12 atoms, 300 k-points, spin-polarised): 29 s (bands at 199 k-points) and 42 s (bands at 74 k-points) on 16 vCPUs (AMD EPYC).", "Together these used 4.8 vCPU-hours."]}}